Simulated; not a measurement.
{"formula": "Mn2Rh2O7", "space_group": "Fd-3m", "property": "magnetic moments under pressure", "method": {"name": "r²SCAN+U (U = 1.7 eV on Mn), from cells of slightly less and more volume with the shape and atoms relaxed, at 0 K", "program": "dft", "known_error": "In our tests of r²SCAN on three strongly magnetic metals, the net moment's fall with pressure was within 12% of the measured one in two of them, but three times too small in YFe₂, and in 29 crystals whose d ln m/d ln V was 1 or more, another meta-GGA found no magnetic order in half, and typically differed by a factor of two in the rest."}, "notes": ["The remaining notes are on the crystal's structure and ground state.", "r²SCAN+U can choose the wrong magnetic order, or give one to a crystal that really has none."], "caution": "The crystal's structure or ground state is in some doubt; see the notes after the results.", "values": {"log_moment_slope_with_log_volume": 0.71, "hydrostatic_bulk_modulus_GPa": 166}, "structure": {"origin_choice": 2, "cell": {"a": 9.756}, "sites": [["Mn", "16c", 0, 0, 0], ["Rh", "16d", 0.5, 0.5, 0.5], ["O", "8a", 0.125, 0.125, 0.125], ["O", "48f", 0.4092, 0.125, 0.125]], "relaxed_in": "r²SCAN+U (U = 1.7 eV on Mn)", "starting_structure": "a calculated one from the Alexandria database"}, "ground_state": {"method": "r²SCAN+U", "program": "dft", "energy_above_hull_meV_per_atom": 152, "magnetic_order": "ferrimagnetic"}, "notes_on_the_results": {"notes": ["With 2% less and more volume (steps of 0.02 in ln V), and the shape and atoms relaxed, in the same magnetic order, the pressure changes by +3.46 and −3.18 GPa, which is a bulk modulus of 166 GPa.", "The integral of the spin density's size, which is 1.08 μB per atom, changes by −1.46% when squeezed and by +1.39% when stretched, so d ln m/d ln V is 0.71. The net moment doesn't change.", "The remaining notes are on the crystal's structure and ground state.", "The crystal comes out as a metal with its U, which suits insulators: a U favours moments, and an order of charges or orbitals that would open a gap can be missed.", "The ground state leaves out spin–orbit coupling, which is strong on Rh, and can change or remove the moments, and with them the order and any gap."]}, "run_times": {"this_property": ["r²SCAN+U relaxation in a fixed cell, 3 runs (22 atoms, 7×7×7 k-mesh, spin-polarised): from 20 s (3 steps) to 26 s (4 steps) on 16 vCPUs (AMD EPYC), summing to 67 s."]}}